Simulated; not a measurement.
{"formula": "Ba4Pt2Zn3", "space_group": "C2/m", "property": "Bader charges", "method": {"name": "r²SCAN, with Bader's analysis of the density", "program": "our DFT code", "known_error": "In our tests on over 100 crystals, our DFT code's and VASP's mean charges of an element differed by 0.01 e in the median, and by about 0.3 e at most, in perchlorates, where our DFT code's match a calculation with all the electrons."}, "notes": ["Sites are numbered by element in the order of the structure's list, and are given only where an element's atoms differ by 0.05 e or more.", "A Bader charge is not an oxidation state: in a salt it's usually smaller, and in an alloy it also counts how the atoms share the space.", "Our own script averages the atoms' charges, and gives any maximum of the density on a bond between two like atoms of a non-metal or metalloid to those atoms.", "The values leave out spin–orbit coupling."], "caution": "Some of these results are doubtful; see the notes after them.", "structure": {"cell": {"a": 17.005, "b": 4.251, "c": 7.977, "beta": 109.62}, "sites": [["Ba", "4i", 0.2338, 0, 0.1928], ["Ba", "4i", 0.4272, 0, 0.625], ["Pt", "4i", 0.4075, 0, 0.0394], ["Zn", "2a", 0, 0, 0], ["Zn", "4i", 0.0931, 0, 0.7764]], "relaxed_in": "r²SCAN", "starting_structure": "a calculated one from the Alexandria database"}, "values": {"mean_charges_e": null}, "ground_state": {"method": "r²SCAN", "program": "our DFT code", "energy_above_hull_meV_per_atom": 83, "magnetic_order": "ferromagnetic", "kind_of_order_is_decided_in_this_method": false}, "notes_on_the_results": {"notes": ["A run for this analysis departs from the ground state's: a moment differs by 0.71 μB. So one of the two isn't converged, or they are in different states. For that reason its figures, which follow, don't count as the crystal's values.", "Bader charges, in e, as each element's mean: Ba +0.92, Pt −1.41 and Zn −0.29.", "Where an element's atoms differ, their charges by site are: Ba1 +0.85, Ba2 +0.99, Zn1 +0.07 and Zn2 −0.47.", "The atoms' regions have mean volumes, in Å³, of: Ba 34.8, Pt 29.6 and Zn 24.3.", "The remaining notes are on the crystal's structure and ground state.", "The magnetic order is undecided, since the lowest states are too close to rank with confidence. DFT often gives a metal weak moments that the real one lacks, so this one's may not be real."]}, "run_times": {"this_property": ["Our DFT code, r²SCAN single point with Bader charges, 2 runs (9 atoms, 405 k-points, spin-polarised): 82 s to 1.9 min each on 16 vCPUs."]}}